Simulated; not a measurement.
{"material": "amorphous W₅₃Y₄₇", "nominal_atomic_percent": {"W": 53.0, "Y": 47.0}, "how_its_cells_were_made": "The learned potential PET-MAD-S 1.6 cooled 6 melts of about 100 atoms (starting temperature 2400 to 2700 K) at 19 to 21 K/ps, with its pressure corrected to DFT's, to 45% of their starting temperature, and then to 300 K in a few ps. VASP, in r²SCAN at one k-point, without spin, then relaxed each glass's atoms and volume at 0 K. So fast a quench leaves more disorder than a real glass has, and the composition may really crystallise or unmix.", "caution": "Some of these results are doubtful; see the notes after them.", "cell": "Number 5 of 6. One cell's values scatter about the glass's.", "atoms_in_the_cell": {"W": 52, "Y": 46}, "structure": {"method": "A learned potential's quench, relaxed in r²SCAN by VASP.", "cubic_cell_side_angstrom": 13.226, "positions_angstrom": {"W": [[13.18, 0.66, 9.13], [1.82, 4.81, 8.15], [11.37, 1.79, 10.65], [4.01, 12.43, 5.9], [0.36, 2.9, 4.3], [10.43, 6.39, 11.79], [4.19, 13.22, 8.42], [11.71, 5.58, 9.42], [10.35, 7.59, 3.17], [9.66, 8.55, 5.61], [9.82, 4.48, 7.72], [3.03, 6.52, 6.41], [6.65, 13.06, 9.92], [5.8, 12.68, 12.34], [4.12, 0.92, 10.94], [8.59, 8.44, 11.3], [1.72, 0.35, 1.21], [0.12, 11.12, 8.48], [10.88, 7.21, 7.54], [4.33, 10.13, 4.78], [1.93, 12.62, 10.09], [2.73, 12.37, 12.55], [9.07, 6.65, 9.46], [0.52, 2.45, 6.87], [10.13, 5.78, 5.35], [7.57, 4.31, 9.06], [9.58, 5.06, 2.85], [2.69, 10.77, 8.15], [3.96, 8.79, 6.98], [8.81, 9.17, 8.23], [9.64, 4.02, 10.59], [9.45, 4.54, 0.15], [1.38, 4.9, 5.41], [12.26, 5.04, 3.88], [12.1, 4.27, 12.14], [12.38, 4.92, 6.82], [5.69, 2.19, 9.18], [6.78, 0.2, 1.16], [10.8, 2.33, 13.0], [0.13, 3.59, 9.62], [6.9, 8.96, 5.79], [7.8, 10.64, 10.31], [11.53, 3.59, 1.91], [8.46, 9.48, 3.46], [8.04, 6.6, 6.92], [1.73, 13.2, 7.22], [7.82, 6.83, 4.11], [5.59, 6.74, 5.49], [11.48, 9.84, 7.11], [2.39, 2.05, 9.08], [6.5, 11.19, 4.3], [11.45, 2.46, 8.15]], "Y": [[3.79, 4.08, 10.83], [5.75, 8.6, 12.32], [6.03, 10.92, 7.71], [5.65, 1.06, 3.7], [12.66, 12.45, 12.14], [9.06, 13.0, 12.29], [8.91, 11.5, 6.16], [12.2, 0.64, 2.31], [2.01, 0.41, 4.1], [11.31, 8.87, 10.13], [0.68, 7.88, 8.02], [4.25, 1.95, 0.66], [10.62, 2.58, 5.1], [11.34, 10.44, 3.76], [0.79, 6.23, 11.44], [3.83, 5.89, 0.39], [4.33, 11.69, 1.93], [7.0, 5.66, 11.65], [1.14, 1.97, 12.03], [6.55, 4.8, 1.91], [4.43, 10.84, 10.51], [7.45, 4.0, 5.39], [7.12, 2.41, 11.93], [7.51, 10.59, 0.74], [12.17, 12.93, 6.15], [3.28, 7.47, 9.76], [6.55, 0.86, 6.64], [2.38, 7.44, 3.49], [8.92, 12.57, 2.99], [1.09, 9.86, 11.08], [5.07, 4.88, 7.79], [4.04, 4.57, 3.98], [1.31, 3.89, 1.71], [12.7, 7.66, 5.05], [8.8, 1.59, 8.81], [10.49, 12.01, 9.25], [12.29, 6.56, 1.15], [5.55, 8.26, 2.74], [8.6, 2.33, 1.98], [0.9, 10.94, 1.87], [10.81, 9.57, 0.38], [2.73, 8.91, 0.25], [8.41, 7.31, 0.94], [3.52, 2.39, 6.36], [6.28, 7.84, 8.97], [1.38, 10.47, 5.57]]}}, "density": {"method": "The volume that VASP's r²SCAN gave after the learned potential's quench.", "known_error": "Against 31 measured amorphous metals it was 3% high on average, and its root-mean-square error in a change was 9%.", "g_per_cm3": 9.8}, "resistivity": {"method": "Calculated by the Kubo–Greenwood formula, in r²SCAN without spin, by our plane-wave PAW DFT code, at 500 eV on a shifted 3×3×3 mesh. The formula's delta function is broadened to a half-width of 0.1 eV at 1/e of its height. The conductivity is averaged over the axes. The structure is VASP's relaxed one, with no thermal motion, so the temperature enters only by the Fermi function. Spin–orbit coupling, localisation beyond the cell, and a real sample's impurities, voids and surfaces are left out.", "known_error": "It narrowly missed our bar on 93 measured amorphous metals with under 40% of Mn, Fe and Co. It was about 10% low on average, and the root-mean-square error of the logarithm was 26% (32% among films), against 53% for one constant. By a split made afterwards, the 71 that are based on transition metals give 21% against 28%, with 83% of clearly different pairs in the right order, where our bar is 85%. All ten that measure over 300 µΩ cm came out at 0.4 to 0.7 of that. Only one of the 93 held nitrogen, and none was a boride or phosphide of an early transition metal.", "at_300_k_microohm_cm": 193.0, "at_other_broadenings_microohm_cm": {"0.05 eV": 195.0, "0.2 eV": 196.0, "0.4 eV": 190.0}, "notes_on_the_results": {"cautions": ["Among the checked alloys that were calculated at 100 to 200 µΩ cm, one constant did as well as this method (22%), so a small difference from another such alloy may not be real."]}}, "density_of_states": {"method": "Our sums over the same levels, in r²SCAN without spin, by our plane-wave PAW DFT code, each broadened by exp(−x²/s²) with s = 0.15 eV, and counting both spins.", "known_error": "It wasn't checked against measurements. A measured Sommerfeld coefficient is larger than the bare one, by the electrons' coupling to vibrations and spins.", "at_the_fermi_level_per_ev_and_atom": 0.93}, "notes_on_the_results": {"caution": ["Some or all of this alloy's cells have partly unmixed, into domains about as wide as a cell. So the values can depend on the cell's size, and needn't be a uniform glass's."]}, "run_times": ["r²SCAN ground state and Kubo–Greenwood sums in our DFT code (98 atoms): 430 s on 16 vCPUs (AMD EPYC)."]}